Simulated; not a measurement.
{"formula": "Pu5Ru3", "space_group": "I4/mcm", "property": "plasma frequency and Fermi velocity", "method": {"name": "r²SCAN", "program": "The DFT code and BoltzTraP2 26.3.1", "known_error": "In our tests on 28 metals, its plasma frequencies missed the measured ones by 13% in the median and were mostly too high, most of all in the magnets Fe and FeSn, at 1.7 and 2.6 times the measured."}, "notes": ["BoltzTraP2 interpolated the bands from 2905 irreducible k-points. The sums over the Fermi surface are at 300 K, without spin–orbit coupling. The plasma frequency is Drude's, unscreened. All electrons are taken to have one mean free path λ, which isn't calculated. Correlations that make electrons heavier are left out.", "In reality an actinide's 5f bands are much changed by spin–orbit coupling and by correlation, which are left out, so these figures are only a rough guide wherever those bands reach the Fermi level.", "These are the figures of the magnetic order that is given, and can change much with that order.", "The remaining notes are on the crystal's structure and ground state.", "A partly filled 5f shell has several states in r²SCAN, and a calculation can end in one that is up to 0.1 eV per atom above the lowest, with another gap and another ranking of the magnetic orders. In our tests, r²SCAN's volumes for metals with moments on plutonium ran from 6% too small to 10% too large.", "The ground state's moments on plutonium are the spins alone, without the orbital moments that spin–orbit coupling brings. The real moments on plutonium, and their order, may be quite different, and in many such metals they vanish.", "DFT can miss strong correlation in the 5f bands of plutonium, so the real states at the Fermi level may be quite different.", "r²SCAN can give a metal moments that are too large, or that the real one lacks, and can choose the wrong order."], "caution": "The crystal's structure or ground state is in some doubt; see the notes after the results.", "values": {"plasma_frequency_eV": 1.93, "rms_fermi_velocity_1e5_m_per_s": 1.4, "resistivity_times_mean_free_path_1e-16_ohm_m2": 24.8, "spin_polarisation_of_current_percent": -45}, "structure": {"cell": {"a": 10.71, "c": 6.111}, "sites": [["Pu", "4b", 0, 0.5, 0.25], ["Pu", "16k", 0.086, 0.2136, 0], ["Ru", "4a", 0, 0, 0.25], ["Ru", "8h", 0.1572, 0.6572, 0]], "relaxed_in": "r²SCAN", "starting_structure": "a measured one from the Crystallography Open Database"}, "ground_state": {"method": "r²SCAN", "program": "dft", "energy_above_hull_meV_per_atom": 3, "magnetic_order": "ferrimagnetic", "kind_of_order_is_decided_in_this_method": false}, "notes_on_the_results": {"notes": ["The resistivity times λ is 23.7 × 10⁻¹⁶ Ω m² in the ab plane and 27.2 along c, with a harmonic mean of 24.8.", "The mean plasma frequency is 1.02 eV for the majority spin and 1.64 eV for the minority spin, which add in squares. In these sums the two spins have 1.35 and 0.25 states per eV and atom, with root-mean-square velocities of 0.80 and 3.03 × 10⁵ m/s. With one relaxation time, the current's spin polarisation is 45%, in favour of the minority spin.", "The remaining notes are on the crystal's structure and ground state.", "Its volume ends 6% larger and its cell's c ends 7% longer than in the measured structure from which it began, which is beyond the usual error.", "The magnetic order is undecided, since the lowest states are too close to rank with confidence."]}, "run_times": {"this_property": ["r²SCAN single point with band energies, 35 runs (16 atoms, 256 k-points, spin-polarised): from 2.4 min (bands at 78 k-points) to 4.9 min (bands at 160 k-points) on 16 vCPUs (AMD EPYC), summing to 2.0 h.", "BoltzTraP2, band interpolation and Boltzmann transport, 6 runs (16 atoms): from 6 s (38 bands, 36 irreducible k-points) to 1.9 min (39 bands, 2,905 irreducible k-points) on 4 vCPUs (AMD EPYC), summing to 2.9 min.", "Together these used 32 vCPU-hours."]}}